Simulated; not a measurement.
{"formula": "La2CuO4", "space_group": "Cmce", "property": "altermagnetism and spin splitting", "method": {"name": "r²SCAN", "program": "dft", "known_error": "Its classing of a given order agreed with a second analysis for all 137 antiferromagnets in our tests, and r²SCAN overstated the largest splitting by 40% in the one metal that we set against photoemission (Yang et al., arXiv:2405.12575)."}, "notes": ["In the calculated order, spins are opposed in all of the Cu–Cu pairs at 3.80 Å and in none at 5.31 Å. The real crystal's pattern can be another.", "A mean splitting is over a k-mesh with points where symmetry allows no splitting, which in our tests made it typically 5% too low, and can hide most of a small one.", "The remaining notes are on the crystal's structure and ground state.", "A real form can lie above another if it is made at high pressure or temperature. DFT can also misrank two forms, as r²SCAN puts rutile above anatase, and hcp Co above bcc.", "r²SCAN can choose the wrong magnetic order, or give one to a crystal that really has none."], "caution": "The crystal's structure or ground state is in some doubt; see the notes after the results.", "values": {"is_altermagnet": true, "largest_spin_moment_within_a_sphere_μB": 0.5, "wave_type": "d", "mean_splitting_in_the_top_1_eV_of_filled_states_eV": 0.009, "mean_splitting_in_the_bottom_1_eV_of_empty_states_eV": 0.004, "largest_splitting_in_those_filled_states_eV": 0.067, "is_clearly_below_other_sorts_of_order": false, "best_other_order_less_best_altermagnet_meV_per_magnetic_atom": 0.0}, "measured": ["Measured: ordered moment 0.48 μB (for Cu, antiferromagnetic Néel state).", "Measured: ordered moment 0.5 μB (for Cu, approximate value)."], "structure": {"cell": {"a": 5.313, "b": 13.168, "c": 5.447}, "sites": [["La", "8f", 0, 0.1389, 0.4888], ["Cu", "4a", 0, 0, 0], ["O", "8e", 0.25, 0.4911, 0.25], ["O", "8f", 0, 0.1858, 0.0508]], "relaxed_in": "r²SCAN", "starting_structure": "a measured one from the Crystallography Open Database"}, "ground_state": {"method": "r²SCAN", "program": "dft", "energy_above_hull_meV_per_atom": 25, "magnetic_order": "antiferromagnetic"}, "notes_on_the_results": {"notes": ["It is an altermagnet, of d-wave type. No translation or inversion takes one spin's atoms to the other's, but a twofold rotation does. So the two spins' bands are split, with a sign that changes across two surfaces through Γ. Of the orders that were searched, the best that isn't an altermagnet lies within 1 meV per Cu of it, which is too close to rank. That compares the best order of each sort on the structure and k-points of the search's rougher runs, and so leaves out what each gains by relaxing. Some planes of its magnetic atoms lie 6.6 Å apart, and with the spins reversed in every other period across those it would be no altermagnet. With no atom moved, that order lies within 1 meV per Cu of it, which is too close to rank. The energy that is given for the best other order counts that one too.", "The splittings leave out spin–orbit coupling, and are between each band and the same band of the other spin at its k-point. The largest splitting found in the top 1 eV of the filled states is 0.067 eV, between −0.98 and −0.91 eV from the valence top, at a point near k = (0, 0.5, 0.29). Bands are paired in order of energy, which understates a splitting where they cross. Here k is in the reciprocal axes of the conventional cell.", "The remaining notes are on the crystal's structure and ground state.", "The crystal lies 25 meV per atom above another structure of this formula, one from the Materials Project in space group I4/mmm.", "Without a U, the gap in r²SCAN of a compound with moments on an open d shell can be several times too narrow."]}, "run_times": {"this_property": ["r²SCAN single point, 2 runs (spin-polarised): 11 s (14 atoms, 120 k-points) and 19 s (28 atoms, 60 k-points) on 16 vCPUs (AMD EPYC)."]}}